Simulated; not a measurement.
{"formula": "ZnTiW(PO4)3", "space_group": "R3c", "property": "electric field gradients and quadrupole couplings", "method": {"name": "r²SCAN+U (U = 1.4 eV on Ti and 3 eV on W)", "program": "dft", "known_error": "In our tests on 74 crystals, none a known magnet or with a U, 83 quadrupole couplings lay typically 10% from the measured ones, but small ones can be far off, and in four salts with nearly degenerate d orbitals Fe's Mössbauer splittings were mostly 1.6 to 3 times too large."}, "notes": ["The gradients are for atoms at rest. Vzz is the tensor's principal value of largest size. A coupling is the size of eQVzz/h, for the isotope's tabulated quadrupole moment Q (Stone, IAEA, INDC(NDS)-0833, 2021). A site's number counts its element's sites in the structure's order.", "Spin–orbit coupling is left out, which can move the gradients at and beside W. In our tests it moved some heavy elements' by next to nothing, and Bi's in Bi₂Se₃ by over half.", "We haven't compared a gradient at W with measurement, so the known error doesn't cover it.", "The gradients are those of the magnetic state, whose order, uneven filling of the orbitals or slight distortion can give a site a gradient or an asymmetry that the structure's symmetry forbids. Where it makes a site's atoms differ, the largest is given. An NQR line leaves out the hyperfine field of that order, which would split it.", "The remaining notes are on the crystal's structure and ground state.", "The gap in r²SCAN+U may be too narrow, but a U on Mo or W can also open a gap in a crystal that is really a metal.", "The magnetic orders were compared without spin–orbit coupling, which is strong on W, and can change which is lowest.", "r²SCAN+U can choose the wrong magnetic order, or give one to a crystal that really has none."], "caution": "Some of these results are doubtful; see the notes after them.", "values": {"sites": {"Zn": {"Vzz_1e21_V_per_m2": -1.96, "asymmetry": 0.0, "Vzz_axis": "along c", "isotope": "67Zn", "quadrupole_coupling_size_MHz": 5.77, "highest_NQR_line_MHz": 1.73}, "Ti": {"Vzz_1e21_V_per_m2": 0.36, "asymmetry": 0.0, "isotope": "49Ti", "quadrupole_coupling_size_MHz": 2.15, "highest_NQR_line_MHz": 0.461}, "W": {"Vzz_1e21_V_per_m2": 5.21, "asymmetry": 0.0}, "P": {"Vzz_1e21_V_per_m2": -1.97, "asymmetry": 0.98}, "O1": {"Vzz_1e21_V_per_m2": 10.2, "asymmetry": 0.06, "isotope": "17O", "quadrupole_coupling_size_MHz": 6.29, "highest_NQR_line_MHz": 1.89}, "O2": {"Vzz_1e21_V_per_m2": 10.4, "asymmetry": 0.65, "isotope": "17O", "quadrupole_coupling_size_MHz": 6.43, "highest_NQR_line_MHz": 1.8}, "O3": {"Vzz_1e21_V_per_m2": 10.1, "asymmetry": 0.2, "isotope": "17O", "quadrupole_coupling_size_MHz": 6.25, "highest_NQR_line_MHz": 1.86}, "O4": {"Vzz_1e21_V_per_m2": 9.35, "asymmetry": 0.84, "isotope": "17O", "quadrupole_coupling_size_MHz": 5.79, "highest_NQR_line_MHz": 1.57}}}, "structure": {"cell": {"a": 8.681, "c": 20.747}, "sites": [["Zn", "6a", 0, 0, -0.0012], ["Ti", "6a", 0, 0, 0.1443], ["W", "6a", 0, 0, 0.3571], ["P", "18b", 0.0085, 0.3015, 0.2488], ["O", "18b", 0.0017, 0.1907, 0.189], ["O", "18b", 0.0091, 0.1866, 0.9237], ["O", "18b", 0.0217, 0.2151, 0.3092], ["O", "18b", 0.1744, 0.4885, 0.2397]], "relaxed_in": "r²SCAN+U (U = 1.4 eV on Ti and 3 eV on W)", "starting_structure": "a calculated one from the Alexandria database"}, "ground_state": {"method": "r²SCAN+U", "program": "dft", "energy_above_hull_meV_per_atom": 57, "magnetic_order": "ferromagnetic", "kind_of_order_is_decided_in_this_method": false}, "notes_on_the_results": {"notes": ["Where the asymmetry is near 1, Vzz's sign and axis say little.", "The remaining notes are on the crystal's structure and ground state.", "Started from a learned potential's guess instead, DFT relaxes the crystal into another form, with space group Cc and 12.58 Å³ per atom, which is 16 meV per atom lower, and which the energy above the hull doesn't count.", "The lowest calculated mixture of competing phases rests on the fitted energy of W, with which that metal's compounds are usually off by 0.1 eV for each of its atoms, and seldom by over 0.3. Alloys and other metal-rich compounds of W are left out in r²SCAN+U, and one of them might lower the mixture.", "The magnetic order is undecided, since the lowest states are too close to rank with confidence.", "The gap depends on the order: in r²SCAN+U and on the same k-points, another state, with opposed spins and no net moment, has a gap that is 0.18 eV wider."]}, "run_times": {"this_property": ["r²SCAN+U single point with electric field gradients (36 atoms, 108 k-points, spin-polarised): 54 s on 16 vCPUs (AMD EPYC)."]}}